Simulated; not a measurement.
{"formula": "MgCrSF5", "space_group": "P1", "property": "electric field gradients and quadrupole couplings", "method": {"name": "r²SCAN+U (U = 1 eV on Cr)", "program": "dft", "known_error": "In our tests on 74 crystals, none a known magnet or with a U, 83 quadrupole couplings lay typically 10% from the measured ones, but small ones can be far off, and in four salts with nearly degenerate d orbitals Fe's Mössbauer splittings were mostly 1.6 to 3 times too large."}, "notes": ["The gradients are for atoms at rest. Vzz is the tensor's principal value of largest size. A coupling is the size of eQVzz/h, for the isotope's tabulated quadrupole moment Q (Stone, IAEA, INDC(NDS)-0833, 2021). A site's number counts its element's sites in the structure's order.", "The gradients are those of the magnetic state, whose order, uneven filling of the orbitals or slight distortion can give a site a gradient or an asymmetry that the structure's symmetry forbids. Where it makes a site's atoms differ, the largest is given. An NQR line leaves out the hyperfine field of that order, which would split it.", "The remaining notes are on the crystal's structure and ground state.", "In our tests on five chlorides and bromides, the gap in r²SCAN with a U was up to 1.5 eV too narrow. We have tested no fluoride, whose gap may be several eV too narrow.", "r²SCAN+U can choose the wrong magnetic order, or give one to a crystal that really has none."], "caution": "Some of these results are doubtful; see the notes after them.", "values": {"sites": {"Mg1": {"Vzz_1e21_V_per_m2": -1.18, "asymmetry": 0.48, "Vzz_axis": "at 78° to its shortest bond (to F)", "isotope": "25Mg", "quadrupole_coupling_size_MHz": 5.66, "highest_NQR_line_MHz": 1.63}, "Mg2": {"Vzz_1e21_V_per_m2": -1.06, "asymmetry": 0.58, "Vzz_axis": "at 48° to its shortest bond (to F)", "isotope": "25Mg", "quadrupole_coupling_size_MHz": 5.09, "highest_NQR_line_MHz": 1.45}, "Cr1": {"Vzz_1e21_V_per_m2": -1.94, "asymmetry": 0.72, "isotope": "53Cr", "quadrupole_coupling_size_MHz": 7.03, "highest_NQR_line_MHz": 3.8}, "Cr2": {"Vzz_1e21_V_per_m2": 8.77, "asymmetry": 0.14, "isotope": "53Cr", "quadrupole_coupling_size_MHz": 31.8, "highest_NQR_line_MHz": 16.0}, "S1": {"Vzz_1e21_V_per_m2": 8.78, "asymmetry": 0.06, "isotope": "33S", "quadrupole_coupling_size_MHz": 14.7, "highest_NQR_line_MHz": 7.37}, "S2": {"Vzz_1e21_V_per_m2": 9.69, "asymmetry": 0.1, "isotope": "33S", "quadrupole_coupling_size_MHz": 16.3, "highest_NQR_line_MHz": 8.14}, "F1": {"Vzz_1e21_V_per_m2": 7.56, "asymmetry": 0.36}, "F2": {"Vzz_1e21_V_per_m2": 4.38, "asymmetry": 0.45}, "F3": {"Vzz_1e21_V_per_m2": 9.4, "asymmetry": 0.18}, "F4": {"Vzz_1e21_V_per_m2": 10.9, "asymmetry": 0.31}, "F5": {"Vzz_1e21_V_per_m2": 6.87, "asymmetry": 0.93}, "F6": {"Vzz_1e21_V_per_m2": 8.17, "asymmetry": 0.37}, "F7": {"Vzz_1e21_V_per_m2": 9.95, "asymmetry": 0.21}, "F8": {"Vzz_1e21_V_per_m2": 7.34, "asymmetry": 0.94}, "F9": {"Vzz_1e21_V_per_m2": 9.12, "asymmetry": 0.22}, "F10": {"Vzz_1e21_V_per_m2": 8.07, "asymmetry": 0.58}}}, "structure": {"cell": {"a": 5.731, "b": 8.431, "c": 7.938, "alpha": 110.9, "beta": 117.17, "gamma": 100.65}, "sites": [["Mg", "1a", 0, 0, 0], ["Mg", "1a", 0.1414, 0.6561, 1.0494], ["Cr", "1a", 0.8822, 0.9152, 0.2912], ["Cr", "1a", 1.053, 0.1669, 0.7433], ["S", "1a", 0.1394, 0.569, 0.5448], ["S", "1a", 0.2969, 0.4726, 0.3885], ["F", "1a", 0.2048, 0.045, 0.3039], ["F", "1a", 0.0317, 0.7738, 0.8862], ["F", "1a", 0.5423, 0.7764, 0.2521], ["F", "1a", 0.7645, 1.0285, 0.7418], ["F", "1a", 0.8732, 0.1465, 0.4618], ["F", "1a", 0.6818, 0.9138, 1.0248], ["F", "1a", 1.0523, 0.4026, 0.8754], ["F", "1a", 1.1125, 0.9633, 0.5928], ["F", "1a", 0.914, 0.6893, 0.1613], ["F", "1a", 1.2883, 0.1834, 1.0135]], "relaxed_in": "r²SCAN+U (U = 1 eV on Cr)", "starting_structure": "a calculated one from the Alexandria database"}, "ground_state": {"method": "r²SCAN+U", "program": "dft", "energy_above_hull_meV_per_atom": 250, "magnetic_order": "antiferromagnetic"}, "notes_on_the_results": {"notes": ["Where the asymmetry is near 1, Vzz's sign and axis say little.", "The remaining notes are on the crystal's structure and ground state.", "The crystal's relaxation moved far from the starting structure.", "Another structure of this formula, one from Alexandria in space group P-1, lies 65 meV per atom below the crystal."]}, "run_times": {"this_property": ["r²SCAN+U single point with electric field gradients (32 atoms, 75 k-points, spin-polarised): 71 s on 16 vCPUs (AMD EPYC)."]}}